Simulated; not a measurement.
{"formula": "TaNiIrZn", "space_group": "I-4m2", "property": "plasma frequency and Fermi velocity", "method": {"name": "r²SCAN", "program": "The DFT code and BoltzTraP2 26.3.1", "known_error": "In our tests on 28 metals, its plasma frequencies missed the measured ones by 13% in the median and were mostly too high, most of all in the magnets Fe and FeSn, at 1.7 and 2.6 times the measured."}, "notes": ["BoltzTraP2 interpolated the bands from 2041 irreducible k-points. The sums over the Fermi surface are at 300 K, without spin–orbit coupling. The plasma frequency is Drude's, unscreened. All electrons are taken to have one mean free path λ, which isn't calculated. Correlations that make electrons heavier are left out."], "values": {"plasma_frequency_eV": 1.6, "rms_fermi_velocity_1e5_m_per_s": 3.2, "resistivity_times_mean_free_path_1e-16_ohm_m2": 78.6, "lowest_plasma_frequency_eV": 1.38, "highest_plasma_frequency_eV": 1.7, "resistivity_times_mean_free_path_along_best_axis_1e-16_ohm_m2": 73.4, "resistivity_times_mean_free_path_along_worst_axis_1e-16_ohm_m2": 81.5}, "structure": {"cell": {"a": 3.902, "c": 7.286}, "sites": [["Ta", "2a", 0, 0, 0], ["Ni", "2c", 0, 0.5, 0.25], ["Ir", "2d", 0, 0.5, 0.75], ["Zn", "2b", 0, 0, 0.5]], "relaxed_in": "r²SCAN", "starting_structure": "a calculated one from the Alexandria database"}, "ground_state": {"method": "r²SCAN", "program": "dft", "energy_above_hull_meV_per_atom": 14, "magnetic_order": "none"}, "notes_on_the_results": {"notes": ["The plasma frequency is 1.70 eV in the ab plane and 1.38 along c, with a root mean square of 1.60. On their own k-mesh, these sums have 0.13 states per eV and atom at the Fermi level.", "The resistivity times λ is 81.5 × 10⁻¹⁶ Ω m² in the ab plane and 73.4 along c, with a harmonic mean of 78.6."]}, "run_times": {"this_property": ["r²SCAN single point with band energies, 6 runs (4 atoms, 800 k-points): from 10 s (bands at 163 k-points) to 32 s (bands at 851 k-points) on 4 vCPUs (AMD EPYC), summing to 2.1 min.", "r²SCAN single point with band energies (4 atoms, 800 k-points, bands at 2,041 k-points): 18 s on 16 vCPUs (AMD EPYC).", "BoltzTraP2, band interpolation and Boltzmann transport, 4 runs (4 atoms, 5 bands): from 6 s (163 irreducible k-points) to 33 s (2,041 irreducible k-points) on 4 vCPUs (AMD EPYC), summing to 55 s.", "Together these used 17 vCPU-minutes."]}}